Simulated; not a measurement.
{"formula": "Ca2PaRh2", "space_group": "C2/c", "property": "plasma frequency and Fermi velocity", "method": {"name": "r²SCAN", "program": "The DFT code and BoltzTraP2 26.3.1", "known_error": "In our tests on 28 metals, its plasma frequencies missed the measured ones by 13% in the median and were mostly too high, most of all in the magnets Fe and FeSn, at 1.7 and 2.6 times the measured."}, "notes": ["BoltzTraP2 interpolated the bands from 1738 irreducible k-points. The sums over the Fermi surface are at 300 K, without spin–orbit coupling. The plasma frequency is Drude's, unscreened. All electrons are taken to have one mean free path λ, which isn't calculated. Correlations that make electrons heavier are left out.", "In reality an actinide's 5f bands are much changed by spin–orbit coupling and by correlation, which are left out, so these figures are only a rough guide wherever those bands reach the Fermi level.", "The remaining notes are on the crystal's structure and ground state.", "Few compounds of Pa have been made, so a missing competing phase is likelier than usual.", "DFT can miss strong correlation in the 5f bands of protactinium, so the real states at the Fermi level may be quite different."], "values": {"plasma_frequency_eV": 2.25, "rms_fermi_velocity_1e5_m_per_s": 2.71, "resistivity_times_mean_free_path_1e-16_ohm_m2": 28.8, "lowest_plasma_frequency_eV": 1.68, "highest_plasma_frequency_eV": 3.03, "resistivity_times_mean_free_path_along_best_axis_1e-16_ohm_m2": 17.4, "resistivity_times_mean_free_path_along_worst_axis_1e-16_ohm_m2": 46.0}, "structure": {"cell": {"a": 10.899, "b": 6.501, "c": 7.146, "beta": 97.35}, "sites": [["Ca", "8f", 0.1524, 0.1072, 0.1461], ["Pa", "4e", 0, 0.5711, 0.25], ["Rh", "8f", 0.1433, 0.3509, 0.5186]], "relaxed_in": "r²SCAN", "starting_structure": "a calculated one from the Alexandria database"}, "ground_state": {"method": "r²SCAN", "program": "dft", "energy_above_hull_meV_per_atom": 0, "magnetic_order": "none"}, "notes_on_the_results": {"notes": ["The plasma frequency is 3.03 eV at 8° from [10−1], 1.77 at 23° from the normal to the ab plane and 1.68 along b, with a root mean square of 2.25. On their own k-mesh, these sums have 0.66 states per eV and atom at the Fermi level.", "The resistivity times λ is 17.4 × 10⁻¹⁶ Ω m² at 11° from [10−1], 40.0 at 20° from the normal to the ab plane and 46.0 along b, with a harmonic mean of 28.8."]}, "run_times": {"this_property": ["r²SCAN single point with band energies, 8 runs (10 atoms, 180 k-points): from 19 s (bands at 320 k-points) to 34 s (bands at 869 k-points) on 16 vCPUs (Intel Xeon), summing to 3.3 min.", "BoltzTraP2, band interpolation and Boltzmann transport, 4 runs (10 atoms): from 4 s (5 bands, 86 irreducible k-points) to 20 s (6 bands, 1,738 irreducible k-points) on 4 vCPUs (AMD EPYC), summing to 33 s.", "Together these used 56 vCPU-minutes."]}}